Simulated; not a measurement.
{"formula": "Ca2Al2SiO7", "space_group": "P2_1", "property": "second-order optical susceptibility", "method": {"name": "r²SCAN perturbation theory to third order, for the electrons at low frequency with the ions held", "program": "The DFT code, with our own scripts for the figures over directions", "known_error": "In our tests on 17 crystals with gaps over 1.5 eV in r²SCAN, a main entry was typically 15% from the one measured with infrared light and at worst 3 times it, in NaNO₂, and small entries were far rougher."}, "notes": ["The response has local fields but no excitons, and keeps r²SCAN's own gap, which is about 5.2 eV on its k-mesh, though a mesh can miss the band edges.", "d is half of χ⁽²⁾, in Voigt's notation with x, y and z along a, b and c. Symmetry, and Kleinman's at low frequency, gives the entries that aren't listed, and all change sign in the inverted crystal.", "A powder's d is Kurtz and Perry's root mean square over orientations, which ignores phase matching. The largest d is a size, without its sign.", "Miller's ratio is the powder's d over the cube of the mean linear susceptibility.", "The remaining notes are on the crystal's structure and ground state.", "The gap in r²SCAN is typically 20 to 30% too narrow, by our tests."], "caution": "The crystal's structure or ground state is in some doubt; see the notes after the results.", "values": {"powder_d_pm_per_V": 0.24, "largest_d_with_pump_and_harmonic_polarised_alike_pm_per_V": 0.36, "light_polarised_for_that_d": "at θ = 72° from z and φ = 49° from x", "d_pm_per_V": {"d22": 0.27, "d14": 0.2, "d23": -0.15, "d16": 0.15}, "refractive_indices_for_light_polarised": {"at θ = 88° from z and φ = 180° from x": 1.675, "at θ = 2° from z and φ = 0° from x": 1.684, "along b": 1.685}, "miller_ratio_pm_per_V": 0.04}, "measured": ["Measured on Ca2Al2SiO7 (phase not stated): refractive index 1.669 (at 589 nm, in the basal plane, tetragonal).", "Measured on Ca2Al2SiO7 (gehlenite, P-421m): refractive index 1.669 (single crystal, at 589 nm, in the basal plane, 298 K)."], "structure": {"cell": {"a": 5.044, "b": 7.674, "c": 7.698, "beta": 90.76}, "sites": [["Ca", "2a", 0.0042, 0, 0.3974], ["Ca", "2a", 0.0213, 0.32, 0.0721], ["Al", "2a", 0.4626, 0.5251, 0.8938], ["Al", "2a", 0.4982, 0.6662, 0.256], ["Si", "2a", 0.4472, 0.8114, 0.6068], ["O", "2a", 0.1978, 0.0247, 0.1119], ["O", "2a", 0.236, 0.3097, 0.3968], ["O", "2a", 0.2996, 0.7491, 0.425], ["O", "2a", 0.3023, 0.3338, 0.8216], ["O", "2a", 0.3077, 0.5741, 0.0902], ["O", "2a", 0.3105, 0.0008, 0.6441], ["O", "2a", 0.3204, 0.6832, 0.7535]], "relaxed_in": "r²SCAN", "starting_structure": "a calculated one from the Alexandria database"}, "ground_state": {"method": "r²SCAN", "program": "dft", "energy_above_hull_meV_per_atom": 0, "magnetic_order": "none"}, "notes_on_the_results": {"notes": ["The remaining notes are on the crystal's structure and ground state.", "Learned potentials relaxed some other structures of this formula and put them higher, and DFT didn't calculate them, so one may still be lower."]}, "run_times": {"this_property": ["r²SCAN DFPT Raman tensors and χ⁽²⁾ with their ground state (24 atoms, 12 k-points, 45-point k-mesh for the density and further k-points of its own for the field's response): 93 s on 16 vCPUs (Intel Xeon)."]}}